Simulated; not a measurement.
{"formula": "Ac6SbO12", "space_group": "R-3", "property": "magnetic ordering temperature, exchange couplings and magnons", "method": {"name": "r²SCAN linear response, with a classical Monte Carlo", "program": "The DFT code and UppASD 6.0.2"}, "notes": ["These values belong to the calculated collinear order, which may well not be the real one, and another order would have others.", "The spins are turned slightly, with all the electrons free to relax, and the energy is mapped on E = −Σ J e·e over pairs of unit vectors, so a positive J favours parallel spins.", "The Curie–Weiss temperature is much rougher than an ordering temperature, and can have the wrong sign where couplings compete.", "A coupling's neighbours are the number of such pairs that an atom of its first site has, on average.", "An element's sites are numbered as they come in the structure.", "The values leave out spin–orbit coupling.", "The remaining notes are on the crystal's structure and ground state.", "r²SCAN can give a metal moments that are too large, or that the real one lacks, and can choose the wrong order."], "caution": "Some of these results are doubtful; see the notes after them.", "values": {"curie_temperature_K": 63, "mean_field_temperature_K": 88, "curie_weiss_temperature_K": 88, "model_keeps_the_order": true, "magnon_bandwidth_meV": 563, "spin_wave_stiffness_meV_Å2": 764, "exchange_stiffness_pJ_per_m": 0.89, "mean_spins_with_what_they_induce_μB": {"O1": 0.16}, "chief_couplings": [{"pair": "O1–O1", "distance_Å": 2.91, "neighbours": 1, "J_meV": 3.98}, {"pair": "O1–O1", "distance_Å": 2.97, "neighbours": 2, "J_meV": 2.96}, {"pair": "O1–O1", "distance_Å": 3.92, "neighbours": 2, "J_meV": -0.12}, {"pair": "O1–O1", "distance_Å": 4.17, "neighbours": 2, "J_meV": -0.26}, {"pair": "O1–O1", "distance_Å": 4.89, "neighbours": 2, "J_meV": 5.78}, {"pair": "O1–O1", "distance_Å": 6.94, "neighbours": 2, "J_meV": 0.96}, {"pair": "O1–O1", "distance_Å": 7.05, "neighbours": 2, "J_meV": 0.44}, {"pair": "O1–O1", "distance_Å": 7.05, "neighbours": 2, "J_meV": -0.44}, {"pair": "O1–O1", "distance_Å": 7.05, "neighbours": 2, "J_meV": 0.03}, {"pair": "O1–O1", "distance_Å": 8.06, "neighbours": 2, "J_meV": -0.94}]}, "structure": {"cell": {"a": 10.685, "c": 10.239}, "sites": [["Ac", "18f", 0.0523, 0.2576, 0.6551], ["Sb", "3a", 0, 0, 0], ["O", "18f", 0.0405, 0.229, 0.4061], ["O", "18f", 0.0419, 0.1787, 0.8948]], "relaxed_in": "r²SCAN", "starting_structure": "a calculated one from the Alexandria database"}, "ground_state": {"method": "r²SCAN", "program": "dft", "energy_above_hull_meV_per_atom": 56, "magnetic_order": "ferromagnetic"}, "notes_on_the_results": {"notes": ["No d or f shell in it has a moment of over 0.25 μB, so the model takes the atoms with the largest moments for its spins. Such moments needn't act as rigid spins, so its temperatures may be far off.", "An oxide or a halide without a gap is often a false metal, whose couplings can be far from the real crystal's.", "In this calculation it is a metal.", "All of one atom's couplings add up to: O1 +22.9 meV. The model fades them out between 12 and 24 Å, and each sum is of the faded ones, though the chief couplings are given whole.", "In the model this order is stable against every small turn, so no spiral, canting or other order lies lower.", "Moments this small change their size as they turn, which the model leaves out, so the temperatures may be wrong by a factor of two or more.", "The magnons are from linear spin-wave theory without anisotropy. Their stiffness is the geometric mean of three principal values that run from 490 to 960 meV Å². The higher magnons would be broadened by the electrons' spin flips. The model holds these small moments at a fixed size, so its magnons may be far off.", "The response is on a k-mesh of 275 points, with a smearing of 0.1 eV.", "A metal's distant couplings converge slowly. In our test on 142 metals of up to 16 atoms, by the force theorem, a k-mesh 1.5 times as fine, with the couplings faded out by 36 Å, changed the mean-field temperature by a median 1%. It changed those stiffnesses and magnon speeds that we would give as values by a median 3%, and one in ten by over 14%, and it reversed the order's stability against small turns in 9 of the metals.", "The remaining notes are on the crystal's structure and ground state.", "The ground state's Fermi level lies less than 0.1 eV below a gap of about 3.6 eV, with 1 hole between them for every 19 atoms. The crystal's carriers and moments are those of holes in its anions' p bands. A functional without exact exchange spreads such holes too far, and so can a hybrid on the same symmetric structure. A real crystal would probably trap them, on single anions or in bonds between two, and not be a magnetic metal."]}, "run_times": {"this_property": ["r²SCAN single point (19 atoms, 54 k-points, spin-polarised, light settings): 57 s on 4 vCPUs (Intel Xeon).", "r²SCAN single point with exchange couplings (19 atoms, 275 k-points, spin-polarised): 9.2 min on 16 vCPUs (Intel Xeon).", "UppASD, classical Heisenberg Monte Carlo temperature scan with the model's ground state and spin waves (6 spins and 3,159 couplings per cell, supercells of some thousands of spins): 6.1 min on 2 vCPUs (AMD EPYC).", "Together these used 2.7 vCPU-hours."]}}